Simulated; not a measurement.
{"formula": "MgMn5O7F", "space_group": "R3m", "property": "piezoelectric response", "method": {"name": "r²SCAN+U (U = 1.7 eV on Mn), from the Berry phases and stresses of strained cells, the Born charges and the vibrations at Γ, at 0 K, with those charges from Berry phases, and with the electronic permittivity in HSE06, in its magnetic order", "program": "dft", "known_error": "In our tests of r²SCAN on three crystals like wurtzite, d₃₃ was 2 to 20% from the measured one, and a soft crystal's coefficients, or those whose electrons' and atoms' parts largely cancel, can be much further off; none of those tests was on a magnet."}, "notes": ["Perturbation theory here doesn't take r²SCAN with spin, so the electronic permittivity, on which k² and g rest in part, is HSE06's. In our tests HSE06's electronic permittivity was 5% below the measured one in MnO, and 7 to 25% below PBEsol+U's in four oxides.", "The coefficients are the independent ones of one domain, in Voigt's notation, with x along a and y in the plane of a and b. e is for a held strain, and d for a free crystal. Both change sign in the inverted crystal.", "The remaining notes are on the crystal's structure and ground state.", "In our tests on oxides of divalent Mn or Ni, the gap in r²SCAN with a U was mostly too narrow, by up to 1.8 eV.", "r²SCAN+U can choose the wrong magnetic order, or give one to a crystal that really has none."], "values": {"largest_longitudinal_e_C_per_m2": 0.23, "largest_longitudinal_d_pC_per_N": 2.9, "largest_shear_d_pC_per_N": 5.9, "size_of_hydrostatic_d_pC_per_N": 0.6, "largest_longitudinal_g_mV_m_per_N": 30.2, "largest_thickness_coupling_k2_percent": 0.3, "largest_shear_thickness_coupling_k2_percent": 1.1, "largest_clamped_film_e31f_C_per_m2": 0.23, "largest_harvesting_figure_GPa": 0.56, "e_C_per_m2": {"e15": -0.18, "e22": -0.07, "e31": -0.04, "e33": -0.18}, "d_pC_per_N": {"d15": -5.1, "d22": -1.5, "d31": 0.1, "d33": -0.9}, "elastic_constants_GPa": {"C11": 226, "C12": 118, "C13": 96.4, "C33": 231, "C44": 45.7, "C14": 16.7}}, "structure": {"cell": {"a": 6.074, "c": 15.031}, "sites": [["Mg", "3a", 0, 0, 0], ["Mn", "3a", 0, 0, 0.2169], ["Mn", "3a", 0, 0, 0.5994], ["Mn", "9b", 0.1616, 0.8384, 0.4307], ["O", "3a", 0, 0, 0.3475], ["O", "9b", 0.1501, 0.8499, 0.7017], ["O", "9b", 0.1832, 0.8168, 0.1679], ["F", "3a", 0, 0, 0.8714]], "relaxed_in": "r²SCAN+U (U = 1.7 eV on Mn)", "starting_structure": "a calculated one from the Materials Project"}, "ground_state": {"method": "r²SCAN+U", "program": "dft", "energy_above_hull_meV_per_atom": 53, "magnetic_order": "antiferromagnetic"}, "notes_on_the_results": {"notes": ["The longitudinal e is largest in size along (x, y, z) = (0.00, 0.75, 0.66), at −0.23 C/m². Of that, +0.05 comes from the electrons with the atoms held, and −0.28 from the atoms' shifts, to which the vibration at 323 cm⁻¹ (75% O and 23% Mn, by kinetic energy) gives −0.32.", "A plate's most nearly longitudinal thickness vibration has a coupling k² of up to 0.3%, with the plate's normal along (x, y, z) = (0.00, 0.74, 0.68). Along it, the static permittivity with the cell held is 10.3, and the stiffness against stretching is 190 GPa. A shear thickness vibration's k² is up to 1.1%, with the normal along a. Its motion is along (x, y, z) = (0.00, −0.62, 0.78), with an e of 0.19 C/m² in size and a stiffness at zero field of 32.5 GPa. The static permittivity along that normal is 11.7.", "In a film that its substrate holds in the plane, the transverse coefficient e₃₁,f, which is the charge on its faces for a stretch in the plane, is up to 0.23 C/m² in size, with the film's normal along (x, y, z) = (0.37, 0.80, 0.47). With that normal, e₃₁,f is +0.23 C/m² for a stretch along (x, y, z) = (−0.52, −0.24, 0.82), against +0.11 for one across that. Of the +0.23, −0.12 comes from the electrons with the atoms held, and +0.35 from the atoms' shifts, to which the vibration at 323 cm⁻¹ (75% O and 23% Mn, by kinetic energy) gives +0.51. The harvesting figure e₃₁,f²/ε is up to 0.56 GPa, with the normal along (x, y, z) = (0.38, 0.78, 0.50), where the film's relative permittivity is 11.0.", "In size, the largest longitudinal d is 2.9 pC/N, along (x, y, z) = (0.00, 0.87, 0.50). The largest voltage coefficient g of a plate with electrodes on its faces, which is d over the free crystal's permittivity, both along its normal, is 30.2 mV m/N, along (x, y, z) = (0.00, 0.83, 0.56). The largest shear coefficient of any cut is 5.9 pC/N in size, with the field along a, and the shear in a plane that contains the field. The hydrostatic coefficient, which is the polarisation that an equal pressure on all sides gives, is 0.6 pC/N in size. For a field along the polar axis, in whichever sense gives the larger result, the least of the three principal strain coefficients is −0.1 pC/N. That is no further from zero than its error of 0.8 pC/N, so its sign isn't settled.", "For comparison, the crystal was relaxed again and calculated wholly in PBEsol, with a U of 3.9 eV on Mn. Its volume there is 0.4% larger. Its gap on the k-mesh is then 1.14 eV. That gives a largest longitudinal e of 0.24 C/m² and d of 3.3 pC/N. That relaxation, and any run in PBEsol with phonons or Berry phases, count in this record's times, but not in its values."]}, "run_times": {"this_property": ["r²SCAN+U finite-difference Γ-point phonons with their ground state (28 atoms, 75 k-points, spin-polarised): 9.4 min on 16 vCPUs (Intel Xeon 6975P-C).", "r²SCAN+U single point with Berry-phase polarisation, 17 runs (28 atoms, 6×6×6 k-mesh, spin-polarised): 1.8 to 6.8 min each on 4 vCPUs, summing to 68 min.", "r²SCAN+U single point with Berry-phase polarisation, 11 runs (28 atoms, 6×6×6 k-mesh, spin-polarised): 42 s to 2.4 min each on 16 vCPUs, summing to 19 min.", "HSE06 single point (28 atoms, 36 k-points, spin-polarised): 5.5 min on 16 vCPUs (Intel Xeon).", "HSE06 DFPT permittivity and Born charges with their ground state (28 atoms, 36 k-points, further k-points of its own for the field's response, spin-polarised): 3.6 min on 32 vCPUs (AMD EPYC).", "PBEsol+U single point, 3 runs (28 atoms, spin-polarised): from 24 s (32 k-points) to 52 s (108 k-points) on 4 vCPUs (Intel Xeon), summing to 1.8 min.", "PBEsol+U search for the lowest filling of the orbitals (28 atoms, 16 k-points, spin-polarised, light settings): 35 s on 4 vCPUs (Intel Xeon).", "PBEsol+U relaxation (28 atoms, 32 k-points, spin-polarised, 6 steps): 15 s on 16 vCPUs (AMD EPYC).", "PBEsol+U single point with band energies, 2 runs (28 atoms, 108 k-points, spin-polarised): 33 s (bands at 33 k-points) and 35 s (bands at 40 k-points) on 16 vCPUs (Intel Xeon).", "PBEsol+U DFPT Γ-point phonons, permittivity and Born charges with their ground state (28 atoms, 75 k-points, further k-points of its own for the field's response, spin-polarised): 5.7 min on 16 vCPUs (Intel Xeon).", "PBEsol+U single point with Berry-phase polarisation, 5 runs (28 atoms, 6×6×6 k-mesh, spin-polarised): 28 to 91 s each on 16 vCPUs (Intel Xeon), summing to 5.8 min.", "Together these used 19 vCPU-hours."]}}